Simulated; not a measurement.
{"formula": "Ba4CrPa3O12", "space_group": "Im-3m", "property": "band gap", "method": {"name": "HSE06, without phonons or spin–orbit coupling", "program": "dft", "known_error": "We have no test on such magnets, and in our tests on four magnetic dioxides of actinides HSE06 missed the measured gap by 0.3 eV on average."}, "notes": ["Whether the gap is direct is left open, since the calculated cell is nearly 4 copies of a smaller one, whose bands it folds together.", "HSE06 can hold up moments and open a false gap in a compound that is really a metal, as many with one d electron or a mixed valence are.", "HSE06 with spin–orbit coupling isn't set up here for magnets.", "Spin–orbit coupling, which is left out, splits a partly filled f shell, and may change this gap markedly.", "The remaining notes are on the crystal's structure and ground state.", "Few compounds of Pa have been made, so a missing competing phase is likelier than usual.", "A partly filled 5f shell has several states in r²SCAN, and a calculation can end in one that is up to 0.1 eV per atom above the lowest, with another gap and another ranking of the magnetic orders.", "Without a U, r²SCAN can turn an insulating oxide or halide with moments into a metal.", "r²SCAN can give a metal moments that are too large, or that the real one lacks, and can choose the wrong order.", "r²SCAN puts the magnetic metals Cr, Fe and Co too low in energy beside many of their compounds, so this crystal's energy above the hull may be too high."], "caution": "Some of these results are doubtful; see the notes after them.", "values": {"band_gap_eV": 0.22, "gap_type": null, "least_direct_gap_eV": null, "band_gap_with_spin_orbit_eV": null}, "structure": {"cell": {"a": 8.696}, "sites": [["Ba", "8c", 0.25, 0.25, 0.25], ["Cr", "2a", 0, 0, 0], ["Pa", "6b", 0, 0.5, 0.5], ["O", "12d", 0.25, 0, 0.5], ["O", "12e", 0.2408, 0, 0]], "relaxed_in": "r²SCAN", "starting_structure": "a calculated one from the Alexandria database"}, "ground_state": {"method": "r²SCAN", "program": "dft", "energy_above_hull_meV_per_atom": 133, "band_gap_eV": 0.0, "band_gap_with_spin_orbit_eV": 0.0, "magnetic_order": "ferrimagnetic", "kind_of_order_is_decided_in_this_method": false}, "notes_on_the_results": {"notes": ["HSE06's state is the lower of two that were found with the d or f orbitals filled differently, by 5 meV per atom.", "The remaining notes are on the crystal's structure and ground state.", "The ground state's moments on protactinium are the spins alone, without the orbital moments that spin–orbit coupling brings. The real moments on protactinium, and their order, may be quite different, or they may vanish.", "The magnetic order is undecided, since the lowest states are too close to rank with confidence.", "The ground state's Fermi level lies about 0.2 eV above a gap of about 2.5 eV, with 2 electrons between them for every 20 atoms. r²SCAN puts the filled 5f levels of protactinium too high and the empty ones too low, which can close a gap, and then makes its magnetic order unreliable."]}, "run_times": {"this_property": ["HSE06 single point with band energies (20 atoms, 4×4×4 k-mesh, bands at 4 k-points, spin-polarised): 8.0 min on 16 vCPUs (Intel Xeon).", "HSE06 single point with band energies, 2 runs (20 atoms, 4×4×4 k-mesh, spin-polarised): 5.3 min (bands at 4 k-points) and 5.8 min (bands at 9 k-points) on 32 vCPUs (Intel Xeon).", "PBEsol+U single point, 7 runs (20 atoms, 2×2×2 k-mesh, spin-polarised): 14 s to 2.2 min each on 4 vCPUs, summing to 5.2 min.", "PBEsol+U search for the lowest filling of the orbitals (20 atoms, 2×2×2 k-mesh, spin-polarised, light settings): 7.8 min on 4 vCPUs (Intel Xeon).", "Together these used 8.9 vCPU-hours."]}}